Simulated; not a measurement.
{"formula": "Rb2AuVSe4", "space_group": "Fddd", "property": "electric field gradients and quadrupole couplings", "method": {"name": "r²SCAN+rVV10", "program": "dft", "known_error": "These runs use's own PAW data, which differ from the ground state's."}, "notes": ["The gradients are for atoms at rest. Vzz is the tensor's principal value of largest size. A coupling is the size of eQVzz/h, for the isotope's tabulated quadrupole moment Q (Stone, IAEA, INDC(NDS)-0833, 2021).", "Spin–orbit coupling is left out, which can move the gradients at and beside Au. In our tests it moved some heavy elements' by next to nothing, and Bi's in Bi₂Se₃ by over half.", "The remaining notes are on the crystal's structure and ground state.", "The gap in r²SCAN+rVV10 is typically 20 to 30% too narrow, by our tests."], "caution": "Some of these results are doubtful; see the notes after them.", "structure": {"origin_choice": 2, "cell": {"a": 5.84, "b": 13.711, "c": 23.723}, "sites": [["Rb", "16g", 0.125, 0.125, 0.4422], ["Au", "8a", 0.125, 0.125, 0.125], ["V", "8b", 0.125, 0.125, 0.625], ["Se", "32h", 0.088, 0.2745, 0.9332]], "relaxed_in": "r²SCAN+rVV10", "starting_structure": "a guess, made by putting other elements into another crystal's structure, and relaxing or resizing it with learned potentials"}, "values": {"sites": {"Rb": {"Vzz_1e21_V_per_m2": 0.81, "asymmetry": 0.21, "isotope": "87Rb", "quadrupole_coupling_size_MHz": 2.63, "highest_NQR_line_MHz": 1.32}, "Au": {"Vzz_1e21_V_per_m2": -11.7, "asymmetry": 0.15, "Vzz_axis": "along a", "isotope": "197Au", "quadrupole_coupling_size_MHz": 155, "highest_NQR_line_MHz": 77.9}, "V": {"Vzz_1e21_V_per_m2": -0.9, "asymmetry": 0.79, "isotope": "51V", "quadrupole_coupling_size_MHz": 1.13, "highest_NQR_line_MHz": 0.226}, "Se": {"Vzz_1e21_V_per_m2": 15.3, "asymmetry": 0.82}}}, "ground_state": {"method": "r²SCAN+rVV10", "program": "dft", "energy_above_hull_meV_per_atom": 5, "magnetic_order": "none"}, "notes_on_the_results": {"notes": ["By Löwdin's projections in the DFT code, Au's d orbitals hold 9.68 electrons, and dxy + dx²−y² − (dxz + dyz)/2 − dz² is +0.05, with z along the axis of Vzz. These counts move charge from anions to cations, so they compare only between sites with like neighbours, and to about 0.03 electron. A positive imbalance makes Vzz more positive, but uneven p orbitals, which aren't counted, often outweigh it.", "The gradient at Au is less sure than the known error says. Those of linear gold(I) were 11 to 38% too small, and those of square-planar gold(III) up to 1.9 mm/s off, most of all where the measured one is near zero.", "Where the asymmetry is near 1, Vzz's sign and axis say little."]}, "run_times": {"this_property": ["r²SCAN+rVV10 single point with electric field gradients (16 atoms, 80 k-points): 68 s on 4 vCPUs (Intel Xeon).", "r²SCAN+rVV10 single point (16 atoms, 80 k-points): 18 s on 16 vCPUs (Intel Xeon).", "Together these used 9.3 vCPU-minutes."]}}